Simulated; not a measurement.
{"property": "core-level binding energies and their shifts (XPS)", "surface": "Ru(0001), with a quarter layer of O in hcp hollows (2×2)", "species": "NH2 (amino radical), adsorbed whole. Its N is bonded to 2 Ru of the surface.", "structure_from": "r²SCAN+rVV10 in our DFT code relaxed it, after a search with a learned potential. It's the lowest structure found in which the adsorbate stays whole, and its reactions, which may lead lower, weren't searched for. In that functional it lies at -3.06 eV from the clean slab and the free adsorbate.", "series": ["Core levels after adsorption of NHx on Ru(0001), with a quarter layer of O in hcp hollows (2×2), changing the number of H", "Core levels after adsorption of the radicals CH3, NH2, OH and F on Ru(0001), with a quarter layer of O in hcp hollows (2×2), changing the element", "Core levels after adsorption of NH2 on metals with adsorbed O, changing the metal, with its usual cover of O", "Core levels after adsorption of NH2 on the metals, nitrides and oxides that meet in selective deposition, changing the surface", "Core levels after adsorption of NH2 on Ru(0001), changing how the surface is ended"], "slab": "The slab was cut from the bulk crystal, with 4 atomic layers. The lowest 2 are held at the bulk's places. Here its cell has 64 Ru, 4 O, N and 2 H in all, on 1.01 nm², which makes 0.99 of the added species per nm².", "definition": "A binding energy is the energy that takes one electron out of that atom's core shell, with the other electrons relaxed and the nuclei held, as in the main line of an X-ray photoelectron spectrum (XPS). It counts from the Fermi level. For a shift from a gas, the clean face's work function is added. A shift is this line less the other, so that a positive one is a higher binding energy. Its initial-state part is the change in the depth of the shell's Kohn–Sham level without a hole, and its final-state part is the rest, which is negative where the hole is better screened. Satellites, multiplets and vibrations are left out.", "method": "Plane-wave PAW DFT in VASP 6.6.1, in r²SCAN, RPBE and PBEsol, all on that one structure, with a cutoff of 450 eV, real-space projectors, Gaussian smearing of 0.15 eV, a shifted 3×3 mesh, and the Coulomb kernel cut off across the vacuum. The PAW files are Ru, O, N_GW and H. Each energy is the difference of two self-consistent total energies, with and without the hole (ΔSCF). The hole is spherical and has no spin, and the rest of the core is frozen. The runs have no spin. The electron goes to the Fermi level. Our own classical correction, for a charge and its mirror image with the calculated dipole, takes out the repulsion of the hole's periodic images. Charges are Bader's, from critic2, and count the hole's own. They're only a rough guide to a shift, since a hole makes its atom's basin swell, and the border between two atoms of one element moves easily. So a species' gain of Bader electrons overstates what the hole draws from the slab, most of all where its atom is bonded to the surface. A bond here is a distance within about 0.4 Å of the sum of two covalent radii.", "scale": "The calculation gives only differences, so each functional is made to match one measured line of each element, which no shift depends on: N 1s at 405.52 eV in NH3 gas (as given by Jana and Herbert, 2023); Ru 3d5/2 at 280 eV from the Fermi level in ruthenium (as given by the X-Ray Data Booklet).", "known_errors": "Our lab check was on faces of metals, clean and with atoms or small molecules. r²SCAN missed 19 measured shifts of the substrate's own top atoms by 0.07 eV on average, or 20% of their mean size (RPBE by 0.06 eV and PBEsol by 0.06 eV), and by 0.1 at most, and had the right sign in 15 of the 15 of 0.2 eV or more. It missed 34 binding energies by 0.20 eV on average, or 0.05% (RPBE by 0.26 eV and PBEsol by 0.27 eV), and by 0.7 at most. In a change of those from one species or surface to another it missed by 0.29 eV, or 23% of the changes' mean size. That met our own marks. On the molecules by which we chose the PAW files, r²SCAN's shifts differed on average from those of all-electron PySCF, whose whole core relaxes, by 0.04 eV for N (1%; 8 molecules; 0.02 eV in the final-state part alone) and 0.34 eV for Ru (5%; 3 molecules; 0.07 eV in the final-state part alone). In tests on Al, Cu or Ru, a line moved by 0.02 eV on average and 0.07 at most with the holes twice as far apart, at the same coverage (6 holes, in PBEsol); by 0.01 eV on average and 0.02 at most with a finer k-mesh (6 holes, in PBEsol); by 0.04 eV on average and 0.14 at most with a cutoff of 600 eV and exact projectors (6 holes, in r²SCAN). At the top of a tall species the holes' distance moved one by 0.11 eV. No thicker slab of a metal was tested. No shift of a surface species from a free molecule was checked against measurements, and such a one also has the error of the face's vacuum level. The lines are for this coverage, and include the field of the species in the other cells. In three PBEsol tests outside metals, a quarter of the coverage moved a line by 0.14 to 0.37 eV, or 14 to 27% of the species' change to the vacuum level. A line also depends on its structure: bonds 0.02 Å shorter moved one molecule's Hf 4f by 0.22 eV.", "substrate": {"about": "Its own lines are of a hole in a supercell of 96 atoms of the bulk crystal, at the slab's calculated lattice. The scales' crystals have lattices of their own, so even a pure metal's line can differ a little from the one that sets its scale.", "binding_energy_eV": {"Ru 3d5/2": {"r²SCAN": 279.99, "RPBE": 280.0, "PBEsol": 279.99}}, "clean_face's_work_function_eV": {"r²SCAN": 5.21, "RPBE": 5.02, "PBEsol": 5.3}, "work_function_with_the_species_in_r²SCAN_eV": 4.81}, "lines": [{"line": "N 1s", "atom": "N1", "which_is": "N in NH2, bonded to 2 H, and to 2 Ru of the surface", "atoms_like_it_with_itself": 1, "bond_lengths_ang": {"H": [1.02, 1.02], "surface Ru": [2.07, 2.14]}, "height_over_the_clean_face's_outermost_heavy_atom_ang": 0.5, "binding_energy_eV": {"r²SCAN": 397.89, "RPBE": 397.99, "PBEsol": 398.08}, "shifts": [{"from": "free NH3's N bonded to 3 H", "eV": {"r²SCAN": -2.42, "RPBE": -2.51, "PBEsol": -2.14}, "initial-state_part_in_r²SCAN_eV": 2.28, "final-state_part_in_r²SCAN_eV": -4.7}], "in_r²SCAN": {"bader_charge_without_and_with_the_hole_e": [-1.17, -1.21], "species'_gain_of_bader_electrons_with_the_hole": 0.62, "correction_for_the_hole's_images_already_included_eV": -0.01}}, {"line": "Ru 3d5/2", "atom": "Ru2", "which_is": "surface Ru bonded to O and 9 Ru, and to N of the species", "atoms_like_it_with_itself": 1, "bond_lengths_ang": {"O": [2.05], "Ru": "2.57 to 2.91", "species N": [2.14]}, "height_over_the_clean_face's_outermost_heavy_atom_ang": -1.0, "binding_energy_eV": {"r²SCAN": 280.19, "RPBE": 280.17, "PBEsol": 280.18}, "shifts": [{"from": "the substrate's own line", "eV": {"r²SCAN": 0.19, "RPBE": 0.18, "PBEsol": 0.18}, "initial-state_part_in_r²SCAN_eV": 0.24, "final-state_part_in_r²SCAN_eV": -0.05}], "in_r²SCAN": {"bader_charge_without_and_with_the_hole_e": [0.37, 0.05], "correction_for_the_hole's_images_already_included_eV": 0.0}}, {"line": "Ru 3d5/2", "atom": "Ru3", "which_is": "surface Ru bonded to 9 Ru, and to N of the species", "atoms_like_it_with_itself": 1, "bond_lengths_ang": {"Ru": "2.57 to 2.74", "species N": [2.07]}, "height_over_the_clean_face's_outermost_heavy_atom_ang": -1.2, "binding_energy_eV": {"r²SCAN": 279.75, "RPBE": 279.77, "PBEsol": 279.78}, "shifts": [{"from": "the substrate's own line", "eV": {"r²SCAN": -0.25, "RPBE": -0.23, "PBEsol": -0.21}, "initial-state_part_in_r²SCAN_eV": -0.2, "final-state_part_in_r²SCAN_eV": -0.05}], "in_r²SCAN": {"bader_charge_without_and_with_the_hole_e": [0.18, -0.13], "correction_for_the_hole's_images_already_included_eV": 0.0}}], "agreement_of_the_functionals": {"shifts_whose_sign_they_agree_on": 3, "shifts_whose_sign_they_disagree_on": 0, "their_mean_span": "0.14 eV, or 15% of the shifts' mean size"}, "clean_face's_top_atoms'_binding_energies_in_r²SCAN_eV": ["Ru bonded to O and 9 Ru, 1.1 Å deep: 280.10", "Ru bonded to 9 Ru, 1.2 Å deep: 279.49", "Ru bonded to 12 Ru, 3.2 Å deep: 280.20"], "structure": {"about": "In Å, with z along the outward normal. The atoms with lines are numbered, and the rest of the species and the slab's nearest atoms follow.", "cell_ang": [[10.788, 0.0, 0.0], [-5.394, 9.343, 0.0], [0.0, 0.0, 19.0]], "atoms": ["N1 0.00 0.00 0.00", "Ru2 0.91 -1.22 -1.51", "Ru3 -0.32 1.09 -1.73", "H -0.80 -0.30 0.55", "H 0.75 0.28 0.63", "O 2.51 -0.40 -0.52", "O -3.03 -0.44 -0.54", "Ru -0.30 -0.47 -3.77", "Ru -1.65 -1.30 -1.72", "Ru -0.34 -3.46 -1.68", "Ru 1.05 1.91 -3.77", "Ru -1.69 1.92 -3.77", "Ru -3.03 1.21 -1.67", "Ru 1.10 3.41 -1.68", "Ru -1.75 3.41 -1.67", "Ru 2.35 -3.52 -1.77", "Ru 2.41 1.22 -1.70", "Ru 1.01 -2.75 -3.78", "Ru 2.37 -0.45 -3.81", "Ru 3.82 -1.27 -1.68", "O -0.32 4.23 -0.54"]}, "run_times": ["the ground state of a slab in VASP, in PBEsol and then RPBE and then r²SCAN (71 atoms): 977 s on 16 vCPUs (Intel Xeon).", "a core hole of a slab in VASP, in PBEsol and then RPBE and then r²SCAN, 3 runs (71 atoms): 793 to 1,705 s each on 16 vCPUs (AMD EPYC, Intel Xeon)."]}